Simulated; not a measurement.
{"formula": "Cs2KNiF6", "space_group": "I4/mmm", "property": "refractive index and optical absorption", "method": {"name": "r²SCAN+U by independent particles, moved to HSE06's gap, without excitons, local fields, phonons or spin–orbit coupling", "program": "dft", "known_error": "We have no test on magnets, and in our tests on 54 other crystals with direct gaps over 1.2 eV, it missed the refractive index measured below the gap by 3% on average."}, "notes": ["The onsets share the error of HSE06's gap. In our tests on 44 magnetic insulators of 3d metals, HSE06 missed the measured gap, mostly an edge of absorption, by 0.7 eV on average, and was usually too wide.", "Coordinates of k are in the reciprocal axes of the conventional cell.", "The remaining notes are on the crystal's structure and ground state.", "In our tests on five chlorides and bromides, the gap in r²SCAN with a U was up to 1.5 eV too narrow. We have tested no fluoride, whose gap may be several eV too narrow.", "r²SCAN+U can choose the wrong magnetic order, or give one to a crystal that really has none.", "With a U, an order of the d orbitals can distort a crystal far more than it really does."], "caution": "Some of these results are doubtful; see the notes after them.", "structure": {"cell": {"a": 6.368, "c": 8.756}, "sites": [["Cs", "4d", 0, 0.5, 0.25], ["K", "2a", 0, 0, 0], ["Ni", "2b", 0, 0, 0.5], ["F", "4e", 0, 0, 0.2954], ["F", "8h", 0.2854, 0.2854, 0]], "relaxed_in": "r²SCAN+U (U = 2.4 eV on Ni)", "starting_structure": "a calculated one from the Materials Project"}, "values": {"refractive_index_at_long_wavelengths": 1.56, "electronic_permittivity": 2.43, "refractive_index_at_589_nm": 1.58, "refractive_index_at_589_nm_by_polarisation": {"across c": 1.56, "along c": 1.6}, "birefringence_at_long_wavelengths": 0.037, "birefringence_at_589_nm": 0.038, "abbe_number": 36, "onset_of_direct_absorption_at_1_per_μm_eV": 3.08, "onset_above_band_gap_eV": 0.13, "onset_of_direct_absorption_at_10_per_μm_eV": 4.61, "direct_absorption_at_589_nm_per_μm": 0, "efficiency_of_an_ideal_solar_cell_0.5_μm_thick_by_direct_absorption_percent": 1.2}, "ground_state": {"method": "r²SCAN+U", "program": "dft", "energy_above_hull_meV_per_atom": 0, "magnetic_order": "ferromagnetic", "kind_of_order_is_decided_in_this_method": false}, "notes_on_the_results": {"notes": ["Every transition is moved up by 1.80 eV, which makes the least direct gap 3.06 eV, as in HSE06. The band gap in HSE06 is 2.95 eV, and without phonons nothing is absorbed between the two.", "The transition across r²SCAN+U's least direct gap, at a point near k = (0.65, 0, 0), is weak: its Kane energy 2|p|²/m is 0.01 eV, as a mean over polarisations (0.02 across c and 0.00 along c). No transition at that point up to 3.0 eV higher has a mean Kane energy of 1 eV.", "Some polarisation reaches 1 per μm at 3.06 eV, but from 3.26 to 4.42 eV none does, and only at 4.52 eV do they all. By axis, it is first reached at 3.06 eV across c and 4.52 eV along c. In between, the strongest absorption falls back to 0.00 per μm, at 3.48 eV.", "Up to 10 eV, the mean ε₂, smoothed, has 6 peaks, of which the lowest in energy and the most prominent are 0.50 at 4.7 eV, 2.4 at 6.7 eV, 1.3 at 7.7 eV and 1.3 at 8.3 eV.", "Sunlight (AM1.5G) offers 2.2 mA/cm² above the band gap of 2.95 eV, of which a film 500 nm thick on a mirror, with no reflection at its front, absorbs 0.5 by direct transitions. With only the radiative loss of a perfect absorber with that gap, a film's efficiency would be 1.2%. That is as uncertain as the absorption near the edge.", "The shift exceeds the gap that it corrects, so the strength of the absorption near the edge is uncertain. Where that absorption is strong, the index is uncertain too, even at long wavelengths. In a magnet one shift for all transitions is crude, and those within an ion's own shell, which colour many such crystals, are missing.", "A weaker band lies below the main absorption, and the onset at 1 per μm may be either's.", "The remaining notes are on the crystal's structure and ground state.", "The crystal's relaxation began in space group Fm-3m with 10 atoms in the primitive cell, and didn't keep that symmetry.", "The magnetic order is undecided, since the lowest states are too close to rank with confidence."]}, "run_times": {"this_property": ["HSE06 single point with band energies (10 atoms, 75 k-points, bands at 6 k-points, spin-polarised): 38 s on 16 vCPUs (AMD EPYC).", "r²SCAN+U single point with independent-particle optics, 2 runs (10 atoms, 192 k-points, spin-polarised): 33 s (1 k-point for the optics, 20 empty bands) and 4.3 min (41 empty bands) on 4 vCPUs (AMD EPYC).", "Together these used 29 vCPU-minutes."]}}